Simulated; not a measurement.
{"formula": "RbKBeI4", "space_group": "P2_1/m", "property": "Bader charges", "method": {"name": "r²SCAN+rVV10, with Bader's analysis of the density", "program": "our DFT code", "known_error": "In our tests on over 100 crystals, our DFT code's and VASP's mean charges of an element differed by 0.01 e in the median, and by about 0.3 e at most, in perchlorates, where our DFT code's match a calculation with all the electrons."}, "notes": ["A Bader charge is not an oxidation state: in a salt it's usually smaller, and in an alloy it also counts how the atoms share the space.", "Our own script averages the atoms' charges, and gives any maximum of the density on a bond between two like atoms of a non-metal or metalloid to those atoms.", "The values leave out spin–orbit coupling.", "The remaining notes are on the crystal's structure and ground state.", "The gap of a halide in r²SCAN+rVV10 is typically 25 to 35% too narrow, by our tests.", "With spin–orbit coupling a gap in r²SCAN+rVV10 is usually too narrow, so it needn't be nearer the real one than the gap without."], "values": {"mean_charges_e": {"Rb": 0.85, "K": 0.84, "Be": 1.62, "I": -0.83}, "mean_basin_volumes_Å3": {"Rb": 30.6, "K": 22.7, "Be": 2.6, "I": 53.7}}, "structure": {"cell": {"a": 7.286, "b": 7.852, "c": 10.095, "beta": 109.93}, "sites": [["Rb", "2e", 0.1879, 0.25, 0.4096], ["K", "2e", 0.3062, 0.25, 0.9644], ["Be", "2e", 0.6888, 0.25, 0.7867], ["I", "2e", 0.8631, 0.25, 0.0405], ["I", "2e", 0.9091, 0.25, 0.6534], ["I", "4f", 0.5188, 0.5017, 0.2724]], "relaxed_in": "r²SCAN+rVV10", "starting_structure": "a calculated one from the Alexandria database"}, "ground_state": {"method": "r²SCAN+rVV10", "program": "our DFT code", "energy_above_hull_meV_per_atom": 0, "magnetic_order": "none"}, "run_times": {"this_property": ["Our DFT code, r²SCAN+rVV10 single point with Bader charges (14 atoms, 72 k-points): 16 s on 16 vCPUs (AMD EPYC)."]}}